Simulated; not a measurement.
{"formula": "HoCuS2", "space_group": "Pnma", "property": "point defect", "of": {"defect": "Cu on Ho's site"}, "method": {"name": "DD-RSH-CAM supercell at one k-point, with the atoms held where r²SCAN left them after a search in PBEsol, and corrected for its size", "program": "VASP 6.6.1, with our DFT code for the band gap and the permittivities, and pydefect 0.10.1 for the correction"}, "notes": ["Charges from 0 to −4 were calculated, in a supercell of 64 atoms whose images lie 10.0 Å apart. There, at one mean-value k-point, away from Γ, VASP relaxed 16 defect structures with PBEsol, and then, with r²SCAN, the best at each charge that the defect held. A relaxation stops, often at its first step in the second functional, once it is predicted to gain under 4 meV more in the first or 8 meV in the second, and that gain is counted. One that runs out of steps may have up to 50 meV left. The size correction (after Kumagai and Oba) uses a static permittivity of 13.4 to 16.3 by axis.", "Where Cu has a partly filled d or f shell, its levels are less sure, since its structures and spins come from semilocal functionals, and a hybrid too can misplace such a shell.", "Only the nearest neighbours are listed, so longer bonds may be left out.", "The remaining notes are on the crystal's structure and ground state.", "Ho is calculated as trivalent, with its 4f electrons held in the core, so their moment and levels are left out. Its PAW file is pslibrary's, regenerated with an added f projector that was set by agreement with VASP.", "r²SCAN puts Cu's and Ag's filled d levels too high, so such a compound's gap is typically 0.6 to 1.1 eV too narrow, and can close."], "structure": {"cell": {"a": 13.345, "b": 3.925, "c": 6.225}, "sites": [["Ho", "4c", 0.1342, 0.25, 0.0009], ["Cu", "4c", 0.4562, 0.25, 0.1225], ["S", "4c", 0.2965, 0.25, 0.258], ["S", "4c", 0.4606, 0.25, 0.7452]], "relaxed_in": "r²SCAN", "starting_structure": "a measured one from the Crystallography Open Database"}, "values": {"host_band_gap_eV": 3.04, "stable_charges": [0, -1, -2], "further_charges_may_be_stable": true, "transition_levels": [{"charges": "0/-1", "above_valence_band_eV": null, "below_conduction_band_eV": null}, {"charges": "-1/-2", "above_valence_band_eV": 1.53, "below_conduction_band_eV": 1.5}]}, "ground_state": {"method": "r²SCAN", "program": "our DFT code", "energy_above_hull_meV_per_atom": 0, "magnetic_order_without_4f_moments": "none"}, "notes_on_the_results": {"notes": ["VASP then ran DD-RSH-CAM on four of the defect's structures and on the perfect cell, with the atoms held. Those are the states that were stable in r²SCAN or might become so, with any other spin that lay lowest in PBEsol but that neither of the two could hold, and the hybrid hasn't tested any other charge. The valence-band top is the perfect cell's highest level, moved by r²SCAN's step from its k-point to the true top, and the gap of 3.0 eV is DD-RSH-CAM's by our DFT code. The 4f electrons of Ho are held in the core, so any band edge, level or trapping that they would bring is left out. DD-RSH-CAM's share of exact exchange falls from 100% at short range to 14% at long range, which is the inverse of the crystal's electronic permittivity, and is half way between at 0.4 Å. In our tests DD-RSH-CAM gives Cu₂O its measured gap, but makes those of CuCl, CuBr and CuI 0.5 to 0.8 eV too wide.", "As the Fermi level rises through the gap, the defect's charge goes from 0 to −1, then −2. (0/−1) isn't settled: at a charge of 0, a further hole may well be held like the one before it, but this method can't show by how much. (−1/−2) lies 1.53 eV above the valence-band top and 1.50 eV below the conduction-band bottom. It isn't known whether the defect can turn positive.", "Counting from the valence-band top, the study from r²SCAN's energies, in HSE06's gap of 2.6 eV, has (0/−1) not settled; (−1/−2) at 1.07 eV. That puts (−1/−2) 1.56 eV below HSE06's conduction-band bottom.", "At a charge of −2, it has 3 S at 2.24 to 2.26 Å, where Ho had 6 S at 2.64 to 2.79 Å (of which 3 S are now 3.94 Å away), and lies 1.5 Å off the site. At a charge of −1, with one unpaired electron and 88% of the atoms' spin on one Cu, it has 3 S at 2.22 to 2.26 Å, where Ho had 6 S at 2.64 to 2.79 Å (of which 3 S are now 3.79 to 3.82 Å away), and lies 1.3 Å off the site.", "These further numbers aren't settled. By DD-RSH-CAM's own states, at 0, −1 and −2, (0/−1) lies 0.50 eV inside the valence band. The energy of so spread a hole depends on the cell. At its one k-point, the perfect crystal's highest filled level lies 0.15 eV below the valence-band top, and the hole gains up to 0.23 eV by exchange with itself."], "on_the_method": {"known_error": "This sort of defect wasn't checked systematically, but donors' levels deeper than 0.1 eV were 0.4 eV from measured ones on average, and anion vacancies' 0.2 eV."}}, "run_times": {"this_property": ["Our DFT code, r²SCAN DFPT permittivity and Born charges with their ground state (16 atoms, 48 k-points, 384-point k-mesh for the field's response in a reduced basis): 3.8 min on 16 vCPUs (AMD EPYC).", "Our DFT code, RPA@r²SCAN dielectric matrix at one q-point with its ground state (16 atoms, 4 k-points, 1,360 empty bands, 150 eV screening cutoff): 52 s on 16 vCPUs (AMD EPYC).", "Our DFT code, DD-RSH-CAM single point (16 atoms, 30 k-points): 90 s on 16 vCPUs (AMD EPYC).", "Our DFT code, DD-RSH-CAM's screened stand-in single point with band energies (16 atoms, 30 k-points, bands at 4 k-points): 2.4 min on 16 vCPUs (AMD EPYC).", "Our DFT code, r²SCAN single point (16 atoms, 30 k-points): 13 s on 4 vCPUs (AMD EPYC).", "Our DFT code, HSE06 single point with band energies (16 atoms, 30 k-points, bands at 4 k-points): 3.0 min on 16 vCPUs (AMD EPYC).", "Our DFT code, r²SCAN single point with band energies (16 atoms, 64 k-points, bands at 4 k-points): 20 s on 4 vCPUs (AMD EPYC).", "Our DFT code, r²SCAN DFPT Γ-point phonons, permittivity and Born charges with their ground state (16 atoms, 48 k-points, 384-point k-mesh for the field's response in a reduced basis): 8.2 min on 16 vCPUs (AMD EPYC).", "pydefect, finite-size charge corrections, 25 runs: 2 to 4 s each on 4 vCPUs (AMD EPYC), summing to 61 s.", "Its runs, timed or not, include those on the perfect crystal, and the semilocal search for the defect's structures."]}}